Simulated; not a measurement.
{"formula": "CuAu3Al2", "space_group": "Imma", "property": "electric field gradients and quadrupole couplings", "method": {"name": "r²SCAN", "program": "dft", "known_error": "These runs use's own PAW data, which differ from the ground state's."}, "notes": ["The gradients are for atoms at rest. Vzz is the tensor's principal value of largest size. A coupling is the size of eQVzz/h, for the isotope's tabulated quadrupole moment Q (Stone, IAEA, INDC(NDS)-0833, 2021). A site's number counts its element's sites in the structure's order.", "Spin–orbit coupling is left out, which can move the gradients at and beside Au. In our tests it moved some heavy elements' by next to nothing, and Bi's in Bi₂Se₃ by over half."], "caution": "Some of these results are doubtful; see the notes after them.", "structure": {"cell": {"a": 4.465, "b": 6.173, "c": 13.441}, "sites": [["Cu", "4e", 0, 0.25, 0.1693], ["Au", "4a", 0, 0, 0], ["Au", "8h", 0, 0.0045, 0.6657], ["Al", "4e", 0, 0.25, 0.4958], ["Al", "4e", 0, 0.25, 0.8332]], "relaxed_in": "r²SCAN", "starting_structure": "a calculated one from the Alexandria database"}, "values": {"sites": {"Cu": {"Vzz_1e21_V_per_m2": 0.54, "asymmetry": 0.3, "isotope": "63Cu", "quadrupole_coupling_size_MHz": 2.87, "highest_NQR_line_MHz": 1.46}, "Au1": {"Vzz_1e21_V_per_m2": -5.48, "asymmetry": 0.33, "Vzz_axis": "towards a neighbouring Cu", "isotope": "197Au", "quadrupole_coupling_size_MHz": 72.5, "highest_NQR_line_MHz": 36.9}, "Au2": {"Vzz_1e21_V_per_m2": -3.9, "asymmetry": 0.77, "Vzz_axis": "at 72° to its shortest bond (to Al)", "isotope": "197Au", "quadrupole_coupling_size_MHz": 51.6, "highest_NQR_line_MHz": 28.3}, "Al1": {"Vzz_1e21_V_per_m2": -0.09, "asymmetry": 0.22, "isotope": "27Al", "quadrupole_coupling_size_MHz": 0.31, "highest_NQR_line_MHz": 0.092}, "Al2": {"Vzz_1e21_V_per_m2": -0.46, "asymmetry": 0.26, "isotope": "27Al", "quadrupole_coupling_size_MHz": 1.65, "highest_NQR_line_MHz": 0.488}}}, "ground_state": {"method": "r²SCAN", "program": "dft", "energy_above_hull_meV_per_atom": 57, "magnetic_order": "none"}, "notes_on_the_results": {"notes": ["At Au1, a coarser mesh of k-points changes the gradient by 6%.", "At Au2, a coarser mesh of k-points changes the gradient by 7%.", "By Löwdin's projections in the DFT code, Au1's d orbitals hold 9.63 electrons, and dxy + dx²−y² − (dxz + dyz)/2 − dz² is −0.06, with z along the axis of Vzz; Au2's d orbitals hold 9.65 electrons, and dxy + dx²−y² − (dxz + dyz)/2 − dz² is −0.02, with z along the axis of Vzz. These counts move charge from anions to cations, so they compare only between sites with like neighbours, and to about 0.03 electron. A positive imbalance makes Vzz more positive, but uneven p orbitals, which aren't counted, often outweigh it.", "The gradient at Au1 and Au2 is less sure than the known error says. Those of linear gold(I) were 11 to 38% too small, and those of square-planar gold(III) up to 1.9 mm/s off, most of all where the measured one is near zero.", "At Cu, Al1 and Al2, a coarser mesh of k-points may change the gradient by up to a quarter, or by 0.04 × 10²¹ V/m² where it is small."]}, "run_times": {"this_property": ["r²SCAN single point with electric field gradients (12 atoms, 1,125 k-points): 48 s on 4 vCPUs (Intel Xeon).", "r²SCAN single point with electric field gradients on a coarser k-mesh as a check (12 atoms, 480 k-points): 51 s on 4 vCPUs (Intel Xeon).", "r²SCAN single point (12 atoms, 480 k-points): 53 s on 4 vCPUs (Intel Xeon).", "Together these used 10 vCPU-minutes."]}}